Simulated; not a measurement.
{"formula": "Pd4Cu3Au", "space_group": "Pmma", "property": "relaxed structure and formation energy", "method": {"name": "r²SCAN", "program": "dft", "known_error": "On alloys and other crystals with few anions or none in our tests, it missed measured formation enthalpies by 0.05 eV per atom and volumes by 1.5% on average. Its competing phases and elements may have used any of our builds. Put on one zero, their energies agreed within 0.13 meV per atom in nine of ten, but about one magnetic run in fifty ended in another state."}, "notes": ["A learned potential took the relaxation's first steps, and DFT finished it. No distortion of lower symmetry was looked for, except any that an order of spins or orbitals brings, so the crystal may be unstable against one.", "The values with spin–orbit coupling rest on a further run, with no atom moved. All the others leave it out.", "The hull is built from a list of measured and predicted phases of these elements, in the same method. Most of those were relaxed by a learned potential and then loosely by DFT, which in a few left the potential's cell as it was.", "In our tests the cohesive energies of 22 transition metals missed by 0.4 eV per atom on average, and a compound carries its elements' errors in proportion.", "The states at the Fermi level are averaged over about 0.1 eV.", "A label such as Pd1 counts that element's sites, in the structure's order.", "The formation energy is relative to fcc Pd (ferromagnetic in r²SCAN, unlike the real metal; the moments lower that metal by about 10 meV per Pd atom), fcc Cu and fcc Au.", "Our list of phases has no other structure of this formula, so none was compared."], "structure": {"cell": {"a": 8.825, "b": 5.609, "c": 4.56}, "sites": [["Pd", "4g", 0, 0.2405, 0], ["Pd", "4k", 0.25, 0.2421, 0.3682], ["Cu", "2c", 0, 0, 0.5], ["Cu", "2e", 0.25, 0, 0.8627], ["Cu", "2f", 0.25, 0.5, 0.869], ["Au", "2d", 0, 0.5, 0.5]], "relaxed_in": "r²SCAN", "before_relaxation": {"source": "a calculated one from the Alexandria database", "space_group": "Pmma", "cell": {"a": 8.95, "b": 5.609, "c": 4.66}, "sites": [["Pd", "4g", 0, 0.2416, 0], ["Pd", "4k", 0.25, 0.2435, 0.3553], ["Cu", "2c", 0, 0, 0.5], ["Cu", "2e", 0.25, 0, 0.8504], ["Cu", "2f", 0.25, 0.5, 0.8569], ["Au", "2d", 0, 0.5, 0.5]]}}, "values": {"formation_energy_eV_per_atom": -0.085, "energy_above_hull_meV_per_atom": 36, "cohesive_energy_eV_per_atom": 4.02, "band_gap_eV": 0.0, "states_at_fermi_level_per_eV_per_atom": 0.52, "unenhanced_sommerfeld_coefficient_mJ_per_K2_per_mol_of_atoms": 1.22, "density_g_per_cm3": 11.97, "volume_Å3_per_atom": 14.11, "magnetic_order": "none", "formation_energy_with_spin_orbit_eV_per_atom": -0.09, "band_gap_with_spin_orbit_eV": 0.0, "states_at_fermi_level_with_spin_orbit_per_eV_per_atom": 0.53, "dimensions_of_bonding": 3, "is_polar": false, "nearest_neighbours_Å": {"Pd–Cu": 2.63, "Pd–Au": 2.7}, "neighbours": {"Pd1": "6 Cu (2 at 2.65, 2 at 2.66 and 2 at 2.71 Å), 4 Pd (1 at 2.70, 2 at 2.77 and 1 at 2.91 Å) and 2 Au at 2.70 Å [cuboctahedron]", "Pd2": "6 Cu at 2.63 to 2.70 Å, 2 Au at 2.71 Å and 4 Pd (1 at 2.72, 2 at 2.77 and 1 at 2.89 Å) [anticuboctahedron]", "Cu1": "8 Pd (4 at 2.65 and 4 at 2.66 Å), 2 Cu at 2.76 Å and 2 Au at 2.80 Å [cuboctahedron]", "Cu2": "8 Pd (2 at 2.63, 4 at 2.66 and 2 at 2.68 Å) and 4 Cu (2 at 2.76 and 2 at 2.80 Å) [anticuboctahedron]", "Cu3": "8 Pd (4 at 2.70 and 4 at 2.71 Å), 2 Au at 2.77 Å and 2 Cu at 2.80 Å [anticuboctahedron]", "Au": "8 Pd (4 at 2.70 and 4 at 2.71 Å) and 4 Cu (2 at 2.77 and 2 at 2.80 Å) [cuboctahedron]"}, "lowest_mixture_of_other_formulas": [{"formula": "PdCu", "space_group": "Pm-3m", "share_of_atoms": 0.75, "formation_energy_eV_per_atom": -0.124, "structure_is_from": "the Materials Project"}, {"formula": "PdAu", "space_group": "I4_1/amd", "share_of_atoms": 0.25, "formation_energy_eV_per_atom": -0.111, "structure_is_from": "our own calculations"}], "energy_above_that_mixture_meV_per_atom": 36}, "notes_on_the_results": {"notes": ["No lower state came from starting with parallel or opposed spins."]}, "run_times": {"relaxation_and_ground_state": ["The learned potential PET-MAD, first guess at the structure, which DFT may not use (16 atoms): 13 s on 4 vCPUs (Intel Xeon).", "r²SCAN single point, 2 runs (16 atoms): 22 s (144 k-points, light settings) and 30 s (48 k-points, spin-polarised) on 4 vCPUs (Intel Xeon).", "r²SCAN single point, 9 runs: from 9 s (16 atoms, 144 k-points, spin-polarised, light settings) to 38 s (32 atoms, 72 k-points, spin-polarised, light settings) on 16 vCPUs, summing to 2.5 min.", "r²SCAN relaxation, 2 runs (16 atoms): 22 s (180 k-points, 6 steps) and 49 s (384 k-points, 7 steps) on 16 vCPUs (Intel Xeon).", "r²SCAN single point with band energies (16 atoms, 180 k-points, bands at 205 k-points): 34 s on 16 vCPUs (Intel Xeon).", "r²SCAN single point with density of states (16 atoms, 108 k-points, 864-point k-mesh for the density of states): 12 s on 16 vCPUs (AMD EPYC).", "r²SCAN+SOC single point with density of states (16 atoms, 108 k-points, 864-point k-mesh for the density of states): 66 s on 16 vCPUs (AMD EPYC).", "Together these used 93 vCPU-minutes."]}}